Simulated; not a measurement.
{"material": "amorphous Si₆₄Al₃₆ oxide", "family": "silicate glasses and oxynitrides", "design": {"base": "Si", "second": "Al", "second_percent": 36, "third": null, "third_percent": 0, "fourth": null, "fourth_percent": 0, "nitrogen": 0}, "nominal_atomic_percent": {"Al": 12.77, "O": 64.54, "Si": 22.7}, "method": "One cell of this glass, which learned potentials quenched from the melt and DFT then relaxed. One cell's values scatter about the glass's. Springs kept the hot anions from pairing. So fast a quench leaves more disorder than a real glass has, and the composition may really crystallise or unmix. VASP then calculated the cells in r²SCAN+rVV10 at one k-point, without spin. A cell counts as relaxed if no force is over 0.15 eV/Å. A learned potential proposes how the ions follow a strain or a field, and directions in which it slides are pinned. That can leave one cell's modulus a fifth too high. The moduli are Voigt's averages, an upper bound. Neighbours are counted within 1.32 times the cation's usual distance to its three nearest anions, and their means are over the cations. The mean bond length averages each kind of bond's median. The formation energy is from the elements' crystals and molecules, whose runs had their own cutoff and k-meshes, with no correction. The electrons' responses are plain r²SCAN's. The spectrum is of independent electrons on a finer mesh, with the empty bands raised by HSE06's shift. Tauc's line is fitted where α is 30,000 to 200,000 per cm, and no gap is given where it ends well below the cells' lowest transitions. The index is at 633 nm, from ε∞ in a finite field, with that spectrum's dispersion.", "check_against_measurements": {"summary": "Against measurements on dense films and bulk glasses of oxides and oxynitrides, this method's mean error, and its root-mean-square error in a change, were: density 1% low and 5% (45 cases); Young's modulus 18% low and 21% (29 cases); index 1% high and 3% (34 cases); dielectric constant κ 3% low and 37% (76 cases); Tauc gap 13% low and 23% (31 cases, and 1 with no value). Over amorphous materials of all sorts, they were 1% high and 2% for 50 bond lengths, and 1% high and 13% for 53 coordination numbers. No formation energy or thermal conductivity was compared.", "properties": {"density": {"bar": "met", "least_change_taken_as_resolved": "12%"}, "Young's modulus": {"bar": "missed, with an error in a change of 21% (23% among films), against a bar of 11% and 64% for predicting no change", "least_change_taken_as_resolved": "26%"}, "refractive index": {"bar": "missed, with an error in a change of 4.1% among films, against a bar of 3.5% and 19% for predicting no change", "least_change_taken_as_resolved": "7%"}, "dielectric constant κ": {"bar": "missed, with an error in a change of 37% (45% among films), against a bar of 15% and 90% for predicting no change", "least_change_taken_as_resolved": "57%"}, "Tauc gap": {"bar": "missed, with an error in a change of 23%, against a bar of 9% and 39% for predicting no change", "least_change_taken_as_resolved": "26%"}, "mean bond length": {"bar": "missed, with an error in a change of 2.7% among films, against a bar of 2% and 22% for predicting no change", "least_change_taken_as_resolved": "4%"}, "mean coordination number": {"bar": "missed, with an error in a change of 13% (15% among films), against a bar of 10% and 69% for predicting no change", "least_change_taken_as_resolved": "17%"}}}, "atoms_in_the_cell": {"Al": 12, "O": 62, "Si": 22}, "density_g_per_cm3": 2.387, "youngs_modulus_gpa": 86.087, "mean_coordination": 4.118, "mean_bond_length_angstrom": 1.681, "formation_energy_ev_per_atom": -3.023, "static_dielectric_constant": 4.739, "refractive_index": 1.507, "tauc_gap_ev": 6.711, "bulk_modulus_gpa": 54.51, "shear_modulus_gpa": 34.802, "electronic_dielectric_constant": 2.245, "hse06_gap_between_levels_at_gamma_ev": 5.995, "failures": [], "structure_from_the_learned_potential": {"cubic_cell_side_angstrom": 11.069, "positions_angstrom": {"Al": [[4.631, 5.51, 8.037], [5.536, 9.89, 5.282], [3.817, 7.955, 3.885], [2.83, 7.88, 6.832], [0.296, 1.514, 8.965], [10.889, 10.534, 3.376], [8.244, 5.992, 7.159], [3.15, 10.217, 9.432], [5.435, 6.498, 5.596], [6.242, 3.868, 3.607], [3.185, 2.908, 8.061], [4.843, 3.146, 5.82]], "O": [[6.385, 8.519, 9.321], [8.826, 6.739, 3.459], [3.432, 8.265, 2.267], [0.326, 5.107, 8.572], [9.956, 7.976, 9.822], [1.588, 2.822, 8.939], [8.046, 8.65, 0.384], [4.446, 3.749, 4.11], [8.186, 4.057, 3.455], [6.484, 5.61, 4.284], [10.754, 1.407, 7.299], [4.014, 10.651, 4.843], [2.574, 9.189, 8.027], [6.193, 10.428, 0.112], [6.819, 1.052, 9.301], [0.057, 5.21, 5.876], [8.311, 0.881, 0.443], [1.415, 7.016, 7.177], [3.03, 5.018, 2.151], [9.863, 6.935, 7.442], [5.89, 9.602, 6.975], [10.22, 8.957, 3.194], [10.61, 1.576, 10.521], [10.277, 0.008, 4.955], [8.613, 5.278, 5.687], [10.556, 0.207, 1.818], [6.731, 11.045, 4.798], [3.319, 2.625, 6.416], [8.38, 1.373, 6.351], [4.342, 0.176, 8.815], [3.932, 6.249, 4.352], [5.264, 4.764, 6.537], [8.117, 6.21, 10.704], [1.492, 0.086, 8.952], [10.098, 7.133, 1.25], [1.575, 10.509, 3.622], [2.66, 8.567, 5.173], [5.798, 1.472, 6.881], [0.424, 6.744, 3.642], [4.273, 6.975, 7.051], [6.414, 2.639, 4.907], [1.753, 4.724, 10.857], [1.679, 10.776, 6.235], [9.633, 2.559, 1.881], [10.688, 4.443, 3.282], [1.962, 4.588, 4.428], [5.762, 5.792, 9.294], [5.972, 4.001, 1.959], [4.715, 2.694, 8.828], [6.906, 7.149, 6.908], [5.749, 1.83, 0.515], [8.107, 4.94, 8.468], [3.352, 6.674, 0.136], [10.966, 9.376, 7.762], [9.99, 2.488, 4.716], [5.373, 8.202, 4.712], [8.403, 9.033, 7.846], [5.476, 8.023, 0.661], [3.285, 9.285, 10.839], [4.262, 4.081, 0.056], [6.923, 3.88, 10.6], [3.018, 4.742, 8.47]], "Si": [[9.844, 1.262, 0.866], [2.464, 10.261, 4.893], [3.352, 4.868, 3.71], [9.071, 7.447, 0.045], [9.803, 8.414, 8.288], [6.833, 0.814, 10.922], [5.707, 3.451, 0.504], [1.277, 10.179, 7.644], [9.651, 3.224, 3.328], [3.154, 5.137, 0.557], [5.444, 1.293, 8.489], [3.851, 8.118, 0.727], [0.213, 6.023, 7.23], [6.94, 1.267, 5.691], [8.119, 5.547, 4.221], [6.816, 8.607, 7.767], [10.195, 7.438, 2.868], [1.603, 4.455, 9.294], [6.541, 8.891, 10.905], [0.517, 5.27, 4.316], [9.938, 1.272, 5.86], [7.203, 5.222, 9.762]]}}, "structure_relaxed_by_dft": {"cubic_cell_side_angstrom": 11.038, "positions_angstrom": {"Al": [[4.625, 5.505, 8.033], [5.539, 9.866, 5.253], [3.796, 7.923, 3.885], [2.828, 7.872, 6.819], [0.297, 1.524, 8.946], [10.872, 10.518, 3.367], [8.222, 5.963, 7.126], [3.124, 10.192, 9.413], [5.416, 6.481, 5.593], [6.22, 3.866, 3.592], [3.164, 2.917, 8.036], [4.848, 3.131, 5.826]], "O": [[6.35, 8.468, 9.296], [8.789, 6.742, 3.41], [3.407, 8.223, 2.269], [0.316, 5.122, 8.573], [9.963, 7.947, 9.785], [1.574, 2.828, 8.911], [8.035, 8.599, 0.373], [4.443, 3.735, 4.117], [8.141, 4.064, 3.426], [6.448, 5.612, 4.267], [10.736, 1.406, 7.283], [4.026, 10.647, 4.826], [2.557, 9.171, 8.011], [6.167, 10.376, 0.105], [6.797, 1.037, 9.259], [0.051, 5.151, 5.884], [8.279, 0.855, 0.434], [1.413, 6.998, 7.131], [3.036, 5.008, 2.159], [9.831, 6.92, 7.407], [5.889, 9.596, 6.947], [10.213, 8.94, 3.186], [10.565, 1.599, 10.488], [10.255, 0.008, 4.946], [8.599, 5.287, 5.641], [10.536, 0.232, 1.819], [6.734, 11.021, 4.761], [3.304, 2.631, 6.393], [8.356, 1.351, 6.368], [4.319, 0.163, 8.775], [3.892, 6.227, 4.382], [5.258, 4.755, 6.536], [8.141, 6.159, 10.664], [1.484, 0.099, 8.945], [10.115, 7.104, 1.24], [1.582, 10.517, 3.609], [2.658, 8.569, 5.165], [5.77, 1.485, 6.844], [0.42, 6.718, 3.665], [4.271, 6.969, 7.052], [6.421, 2.643, 4.888], [1.728, 4.692, 10.857], [1.704, 10.788, 6.225], [9.562, 2.564, 1.861], [10.646, 4.428, 3.271], [1.943, 4.534, 4.418], [5.773, 5.762, 9.277], [5.942, 3.988, 1.946], [4.693, 2.687, 8.8], [6.889, 7.125, 6.89], [5.714, 1.807, 0.502], [8.109, 4.893, 8.425], [3.333, 6.645, 0.119], [10.93, 9.373, 7.723], [9.914, 2.482, 4.702], [5.354, 8.177, 4.702], [8.376, 9.017, 7.844], [5.462, 7.971, 0.679], [3.274, 9.255, 10.814], [4.243, 4.059, 0.041], [6.922, 3.838, 10.57], [3.01, 4.747, 8.466]], "Si": [[9.801, 1.267, 0.86], [2.474, 10.266, 4.877], [3.337, 4.841, 3.72], [9.08, 7.409, 0.037], [9.783, 8.394, 8.255], [6.801, 0.793, 10.882], [5.686, 3.429, 0.493], [1.272, 10.177, 7.619], [9.594, 3.222, 3.309], [3.141, 5.112, 0.563], [5.418, 1.283, 8.454], [3.834, 8.081, 0.729], [0.211, 6.009, 7.211], [6.931, 1.269, 5.667], [8.083, 5.559, 4.183], [6.793, 8.583, 7.748], [10.184, 7.421, 2.857], [1.59, 4.455, 9.287], [6.523, 8.838, 10.881], [0.505, 5.234, 4.322], [9.907, 1.268, 5.852], [7.214, 5.178, 9.73]]}}, "run_times": ["melt and quench on the learned potential PET-MAD-S 1.6 (with VASP's single points, to correct its pressure), 4 runs (96 to 104 atoms): 6,552 to 7,646 s each on 4 vCPUs (AMD EPYC).", "r²SCAN+rVV10 relaxation in VASP, 6 runs (96 to 104 atoms): 175 to 389 s each on 16 vCPUs (AMD EPYC, Intel Xeon).", "r²SCAN response to a field in VASP, 4 runs (96 to 104 atoms): 804 to 1,397 s each on 16 vCPUs (AMD EPYC, Intel Xeon).", "r²SCAN response to a field in VASP (again, by damped steps, as the Born charges had missed their sum rule), 3 runs (96 to 104 atoms): 1,145 to 2,626 s each on 16 vCPUs (AMD EPYC).", "r²SCAN+rVV10 force constants in VASP, 4 runs (96 to 104 atoms): 423 to 732 s each on 16 vCPUs (AMD EPYC, Intel Xeon).", "r²SCAN+rVV10 elastic constants in VASP, 6 runs (96 to 104 atoms): 600 to 1,135 s each on 16 vCPUs (AMD EPYC, Intel Xeon).", "HSE06 levels in VASP, 4 runs (96 to 104 atoms): 95 to 136 s each on 16 vCPUs (AMD EPYC).", "r²SCAN optical spectrum in VASP, 4 runs (96 to 104 atoms): 308 to 836 s each on 16 vCPUs (AMD EPYC).", "melt and quench on the learned potential PET-MAD-S 1.6, 2 runs (99 atoms): 3,842 to 4,016 s each on 4 vCPUs (AMD EPYC, Intel Xeon)."]}